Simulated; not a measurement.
{"property": "capture of carriers at a defect's level", "host": "hafnon, HfSiO₄", "formula": "HfSiO4", "space_group": "I4_1/amd", "defect": "Cu on a site of Hf", "symbol": "Cu_Hf", "level": "(+1/0)", "series": ["Capture at the levels of Cu_Hf in hafnon, HfSiO₄", "Capture at the (+1/0) level of Cu_Hf in hafnon, HfSiO₄, alone and with a neighbouring defect", "Capture at the (+1/0) level of defects on a site of Hf in hafnon, HfSiO₄", "Capture at the (+1/0) level of Cu on a cation's site, in several hosts"], "method": "Every value is calculated by DFT, and not measured, in our plane-wave PAW DFT code. Each is under its method's name: the screened hybrid HSE06; DD-r²SCAN, which is r²SCAN with a share of 1/ε∞ = 0.269 of unscreened exact exchange; the middle-range hybrid HISS; or plain r²SCAN, whose gap is too narrow. The cell has 180 sites, on r²SCAN's lattice, with one mean-value k-point and smooth cutoffs centred on 510 eV (HSE06 and HISS) and 540 eV (DD-r²SCAN and r²SCAN). Each charge's start came from a search of many sites, shapes and spins in r²SCAN and HSE06. HSE06 relaxed those starts. To find two states that a downhill path joins, one charge's structure is then given the other charge and relaxed. Each method relaxed both states at those spins, and followed each along the line through the minima, with closed shells kept unpolarised. Lower electronic states were searched for at both minima's structures, and not at the other points. The points take a looser SCF tolerance than the default, which moved a test's energy by under 0.2 meV. Where the carrier leaves its orbital on the defect, the difference of the two curves is extended as a straight line. Levels have Kumagai and Oba's correction (Phys. Rev. B 89, 195205), and count from that method's own band edges. The ions beyond the cell are added, as a second vibration that a point charge displaces, to the relaxation energies, Huang–Rhys factors, light, barriers and cross-sections. Cross-sections follow Alkauskas, Yan and Van de Walle (Phys. Rev. B 90, 075202), on each method's anharmonic curves. All take HSE06's electron–phonon coupling with the bands within 26 meV of the edge, uncorrected for the cell's charge, and a point charge's Sommerfeld factor at HSE06's harmonic mean mass. That analysis is by our own code. There is no spin–orbit coupling, dispersion term, vibrational entropy or narrowing of the gap by vibrations.", "lab_check": {"result": "This kind missed most of the marks that were set before it was compared with measurements. Only its levels passed. The figures are HSE06's, mostly for Si, Ge and GaN, and no gate oxide or silicon nitride was checked.", "levels": "Passed in HSE06 and DD-r²SCAN, and missed in the other two. 55 of 57 were found, and missed by 0.13 eV on average (10% of the gap), and by up to 0.67. DD-r²SCAN's missed by 0.13, HISS's by 0.18 and r²SCAN's by 0.28. Differences within a host missed by 0.14 eV, which is 90% of their mean size, though those over 0.2 eV had the right sign in 93% of pairs. The only three in oxides (Ga₂O₃ and ZnO) were all about 0.4 eV too shallow (34 to 71% of their depth). HSE06's gaps of GaN and AlN are 8% too narrow, and the other hybrids' 5 to 16% too wide. Oxides' gaps may be further off.", "relaxation_energies": "Missed. 20 were too large by 0.17 eV on average (53% of the measured mean), as an offset and not a factor, and the other hybrids' were larger still. In GaN about 0.07 eV of that comes from how the measured ones are defined. Changes within a host were good to 28%, and those over 0.1 eV had the right sign in 96% of pairs. Ten phonon energies were 37% too low, largely as they leave out the ions beyond the cell.", "light": "Missed. All 16 energies were too low, by 0.45 eV on average (17%; DD-r²SCAN's missed by 12% and HISS's by 11%) and by up to 1.3 in ZnO, though changes over 0.2 eV within a host all had the right sign. Ten widths in GaN were within 11% on average, but their order was unreliable.", "cross_sections": "Missed badly. 30 of 44 got a value. The 16 that release under three times their relaxation energy were off by a median factor of 10, and by up to 10⁵. The other 14 were off by a median factor of about 6,000, and by up to 10¹⁰ or more, nearly all too low, as were all 7 at attractive centres.", "barriers": "Missed. The cross-sections' own had a value for only 11, which missed by 0.02 eV on average, or as much as their size. Of the 16 classical barriers on the curves, 8 were under 0.1 eV, and the rest were 0.12 to 2.3 eV. So a high barrier or a small cross-section here doesn't show that the real capture is slow."}, "known_error": "A random sample, of 69 levels of 25 defects, was repeated in HSE06 in a cell about twice as large, at one k-point. In gaps over 2 eV the levels moved by 0.3% of the gap on average, the relaxation energies by 1.5% of their mean and the barriers by 5% of theirs. In narrower gaps those were 1.3%, 7% and 27%, the last mostly in a few cases. Cross-sections typically moved under twofold, but at worst by over 10⁵ (in Ge). By the later, fuller set of those repeats, about one in nine distances between the minima, and one in seven Huang–Rhys factors, moved by 10% or more. Searching 26 crossings in all coordinates changed their barriers by about 20% of their mean, and lowered 5 by over 0.1 eV. In a small cell, VASP's HSE06 repeated 172 sums of the two relaxation energies to 0.3% of their mean in the wider gaps, and to 0.5% in the narrower. In one more it ended in another electronic state, and was 55% higher. A barrier that rests on an extended curve is rough. Searching 47 defects again, with three times the random moves, found a state that was over 0.1 eV lower at 5 of their 154 stable charges (3%), all in oxides.", "definitions": "Q is the mass-weighted distance along the straight line from the higher charge's minimum (x = 0) to the lower's (x = 1). A charge's relaxation energy is its energy at the other's structure above its own minimum. Its phonon energy is from the cell's curvature along Q about that minimum, and its Huang–Rhys factor counts the phonons in its relaxation. A barrier on the curves is the least classical energy at which the two states meet, with the carrier at its band's edge. Tunnelling or a crossing off the line can make a real activation energy far lower, and a repulsive centre's field adds to it. Marcus's is (released − λ)²/4λ, for the mean relaxation energy λ, where the two are within twofold. A capture is inverted if it releases more than the final charge's relaxation energy. Light's energies are vertical ones, between the level and that band's edge. They're given where they lie in the gap and both charges keep the carrier on the defect, and don't show that it glows. A width is at half height, for a Gaussian. It takes one vibration along the line for all those in the cell, and so is narrower than they would give wherever soft and stiff ones both take part. A cross-section is for direct capture by many phonons alone, into one final structure, and is the coefficient over √(3kT/m), with the density-of-states mass. It leaves out capture through excited or hydrogen-like states, other vibrations, Auger capture and light, so a real one can be far larger. The carrier is taken to be in its band, though many oxides trap holes by themselves. A host's atom between the sites, with an empty site beside it, has sometimes just swung aside by about 1 Å, with its bonds whole. A small v is a vacancy.", "notes_with_values_in_HSE06_unless_they_name_another_method": ["Some of these results are doubtful; see the notes after them."], "band_gap_eV": {"HSE06": 7.24, "DD-r²SCAN": 8.59, "HISS": 8.21, "r²SCAN": 5.99}, "level_above_valence_band_eV": {"HSE06": 0.51, "DD-r²SCAN": 1.32, "HISS": 1.14, "r²SCAN": -0.09}, "distance_between_the_minima_u½Å": {"HSE06": 3.32, "DD-r²SCAN": 3.36, "HISS": 3.39, "r²SCAN": 0.65}, "longest_move_of_an_atom_Å": {"HSE06": 0.28, "DD-r²SCAN": 0.24, "HISS": 0.24, "r²SCAN": 0.02}, "part_of_each_relaxation_energy_from_ions_beyond_the_cell_eV": 0.31, "states": [{"charge": 1, "net_spin_μB": 4, "structure_in_HSE06": "One Cu lies 0.48 Å from an 8-fold site of Hf, with 6 O at 1.92 to 2.45 Å.", "relaxation_is_a_rough_one_from_an_extended_curve_in": "HSE06 and r²SCAN", "relaxation_energy_eV": {"HSE06": 1.17, "DD-r²SCAN": 1.33, "HISS": 1.45, "r²SCAN": 0.35}, "phonon_energy_meV": {"HSE06": 28, "DD-r²SCAN": 30, "HISS": 30, "r²SCAN": 27}, "Huang_Rhys_factor": {"HSE06": 34.0, "DD-r²SCAN": 38.0, "HISS": 41.0, "r²SCAN": 4.7}}, {"charge": 0, "net_spin_μB": 3, "structure_in_HSE06": "One Cu lies 0.42 Å from an 8-fold site of Hf, with 6 O at 1.97 to 2.18 Å.", "relaxation_energy_eV": {"HSE06": 1.18, "DD-r²SCAN": 1.41, "HISS": 1.48, "r²SCAN": 0.36}, "phonon_energy_meV": {"HSE06": 29, "DD-r²SCAN": 31, "HISS": 31, "r²SCAN": 34}, "Huang_Rhys_factor": {"HSE06": 33.0, "DD-r²SCAN": 39.0, "HISS": 41.0, "r²SCAN": 4.9}}], "electron_capture": {"reaction": "Cu_Hf(+1) + e⁻ → Cu_Hf(0)", "centre": "attractive", "energy_released_eV": {"HSE06": 6.73, "DD-r²SCAN": 7.26, "HISS": 7.07, "r²SCAN": 6.09}, "barrier_rests_on_an_extended_curve_in": "HSE06, DD-r²SCAN, HISS and r²SCAN", "barrier_on_the_curves_eV": {"HSE06": "over 2.5", "DD-r²SCAN": "over 2.5", "HISS": "over 2.5", "r²SCAN": "over 2.5"}, "Marcus's_barrier_eV": {"HSE06": "over 2.5", "DD-r²SCAN": "over 2.5", "HISS": "over 2.5", "r²SCAN": "over 2.5"}, "emitted_light_eV": {"HSE06": 5.56, "DD-r²SCAN": 5.85, "HISS": 5.6, "r²SCAN": 5.73}, "its_width_at_0_K_eV": {"HSE06": 0.48, "DD-r²SCAN": 0.54, "HISS": 0.56, "r²SCAN": 0.42}, "doubts_on_the_cross_section": "In HSE06 the capture releases over three times its relaxation energy, where one vibration gives far too little, and other routes usually take over. An attractive centre often captures much faster through its hydrogen-like states.", "direct_multiphonon_cross_section_at_300_K_cm²": {"HSE06": "under 1e-24", "DD-r²SCAN": "under 1e-24", "HISS": "under 1e-24", "r²SCAN": "under 1e-24"}, "in_HSE06": {"coupling_eV_per_u½Å": 0.0097, "coupling_taken_at": "Cu_Hf(+1)", "Sommerfeld_factor_at_300_K": 23.0}}, "hole_capture": {"reaction": "Cu_Hf(0) + h⁺ → Cu_Hf(+1)", "centre": "neutral", "energy_released_eV": {"HSE06": 0.51, "DD-r²SCAN": 1.32, "HISS": 1.14, "r²SCAN": -0.09}, "barrier_rests_on_an_extended_curve_in": "HSE06 and DD-r²SCAN", "barrier_on_the_curves_eV": {"DD-r²SCAN": 0.0, "HISS": 0.02}, "Marcus's_barrier_eV": {"HSE06": 0.09, "DD-r²SCAN": 0.0, "HISS": 0.02, "r²SCAN": 0.14}, "absorbed_light_that_frees_the_carrier_eV": {"HSE06": 1.69, "DD-r²SCAN": 2.73, "HISS": 2.61, "r²SCAN": 0.27}, "doubts_on_the_cross_section": "A value over 1.2e-14 cm² passes what s-wave scattering allows at 300 K, so it only shows that the capture is very fast.", "direct_multiphonon_cross_section_at_300_K_cm²": {"HSE06": 4.3e-16, "DD-r²SCAN": 1.6e-14, "HISS": 8.1e-15, "r²SCAN": 4e-18}, "its_range_among_the_hybrids_in_decades": 1.6, "in_HSE06": {"coupling_eV_per_u½Å": 0.019, "coupling_taken_at": "Cu_Hf(+1)", "Sommerfeld_factor_at_300_K": 1.0, "coefficient_at_300_K_cm³_per_s": 2.6e-09, "cross_section_cm²": {"150 K": 1.6e-16, "450 K": 7.1e-16}, "its_activation_energy_near_300_K_eV": 0.04}}, "agreement_between_methods": {"the_level_lies": {"in the gap's lower half": "HSE06, DD-r²SCAN and HISS", "outside the gap": "r²SCAN"}, "the_lower_barrier_on_the_curves_is": {"the hole's": "HSE06, DD-r²SCAN, HISS and r²SCAN"}, "the_electron's_capture_is": {"inverted": "HSE06, DD-r²SCAN, HISS and r²SCAN"}, "the_hole's_capture_is": {"not inverted": "HSE06, DD-r²SCAN, HISS and r²SCAN"}, "range_of_λ_among_the_hybrids_as_percent_of_its_mean": 22}, "atoms_in_HSE06": {"orbital_that_takes_the_carrier": "By Löwdin's projections at x = 0.5 and one k-point, which can make like atoms differ, it has 66% on O6 (mostly p), and 3% on the half of the atoms that is furthest from the defect.", "bonds_and_near_distances_that_change_most_Å_from_+1_to_0": ["O6–Cu1 2.453 → 2.184", "O6–O8 2.84 → 3.06", "O3–Cu1 1.983 → 2.172", "Hf1–O6 2.390 → 2.223", "Si2–O6 1.708 → 1.617", "Hf2–O9 2.335 → 2.248", "Hf1–O10 2.218 → 2.292"], "columns": "atom | place at x = 0, in Å from the defect's middle | move to x = 1, in Å | moments at x = 0 and 1, in μB | Bader charges likewise", "nearest_atoms": ["Cu1 | 0.00 0.00 0.00 | -0.21 -0.01 0.00 | 1.09 1.10 | 1.58 1.60", "O1 | 1.03 -0.04 -1.62 | -0.04 0.00 0.05 | 0.28 0.22 | -1.32 -1.38", "O2 | -0.18 1.96 0.00 | -0.04 0.01 0.00 | 0.12 0.11 | -1.45 -1.46", "O3 | 1.83 -0.06 0.77 | -0.01 0.01 0.01 | 0.10 0.07 | -1.47 -1.49", "O4 | -0.18 -2.01 0.07 | -0.04 -0.02 -0.01 | 0.12 0.11 | -1.45 -1.46", "O5 | -1.41 -0.03 -1.49 | -0.02 -0.01 -0.07 | 0.16 0.22 | -1.43 -1.38", "O6 | -2.28 -0.07 0.91 | 0.03 0.01 -0.11 | 0.81 0.07 | -0.90 -1.50", "Si1 | -0.26 -0.03 -2.63 | 0.04 -0.01 -0.01 | 0.01 0.01 | 3.31 3.31", "O7 | -0.24 1.18 2.41 | 0.01 0.04 0.04 | 0.11 0.08 | -1.49 -1.50", "O8 | -0.38 -1.35 2.59 | 0.28 0.02 -0.01 | 0.69 0.69 | -1.00 -1.00", "Hf1 | -3.55 -0.04 -1.12 | 0.04 -0.01 0.08 | 0.01 0.01 | 2.85 2.85", "O9 | -3.47 -2.07 -0.60 | -0.05 -0.06 -0.06 | 0.03 0.00 | -1.52 -1.54", "Si2 | -3.61 -0.04 1.98 | 0.18 0.00 -0.07 | 0.03 0.01 | 3.29 3.30", "O10 | -3.51 1.17 -2.98 | 0.01 0.01 0.00 | 0.00 0.01 | -1.53 -1.54", "O11 | -3.52 1.18 3.00 | 0.05 -0.02 0.00 | 0.03 0.00 | -1.53 -1.54", "Hf2 | -3.50 -3.34 -2.56 | -0.01 0.01 0.01 | 0.00 0.00 | 2.85 2.85"]}, "curves_in_HSE06": {"columns": "x | Q in u½Å | the cell's energy in eV above its own minimum, of Cu_Hf(+1) | of Cu_Hf(0). Brackets mark a point that the curve leaves out, as one charge's electrons are changing their state there or before it, and a dash one that wasn't obtained.", "points": ["-1.50 | -4.99 | 2.609 | –", "-1.12 | -3.71 | 1.408 | –", "-0.74 | -2.47 | 0.610 | (2.159)", "-0.38 | -1.28 | 0.158 | 1.452", "0.00 | 0.00 | 0.000 | 0.871", "0.25 | 0.83 | 0.060 | 0.543", "0.50 | 1.66 | 0.225 | 0.257", "0.75 | 2.49 | (0.440) | 0.067", "1.00 | 3.32 | (0.576) | 0.000", "1.36 | 4.53 | (0.747) | 0.160", "1.70 | 5.64 | (1.184) | 0.619", "2.03 | 6.75 | – | 1.421", "2.37 | 7.85 | – | 2.626"]}, "host_crystal": {"primitive_cell_Å": ["3.2906 3.2906 2.9854", "-3.2906 -3.2906 2.9854", "3.2906 -3.2906 -2.9854"], "supercell_matrix": [[3, 1, 1], [-1, 0, 2], [-2, -3, -2]], "nearest_image_Å": 13.7, "means_over_directions_in_r²SCAN": {"optical_permittivity": 3.72, "static_permittivity": 11.6, "mean_longitudinal_optical_phonon_meV": 95}, "masses_of_one_band_and_valley_in_HSE06": {"electron": {"density_of_states": 6.1, "harmonic_mean": 2.6}, "hole": {"density_of_states": 3.6, "harmonic_mean": 2.3}}}, "notes_on_the_results": {"notes_with_values_in_HSE06_unless_they_name_another_method": ["The search for starts, in HSE06 or r²SCAN, met a state well under its own lowest Cu_Hf(+1), at this charge or another, in which the host had rearranged further or another defect had formed. That state wasn't taken as a start.", "The search for starts, in HSE06 or r²SCAN, met a state a little under its own lowest Cu_Hf(0), at this charge or another, in which the host had rearranged further or another defect had formed. That state wasn't taken as a start.", "In the search for starts Cu_Hf(0) had another spin within 0.1 eV, so its spin is undecided.", "At the other charge's structure Cu_Hf(0) has a lower electronic state than the one whose values are given: by 0.13 eV in HISS (net spin 3 μB).", "In HSE06 the carrier moves to other atoms on the way to the conduction band, and the curves follow it. Its first orbital might give a lower barrier.", "In HSE06 and DD-r²SCAN the carrier changes its orbital on the defect between the minima. The curves keep to one orbital, so barriers beyond that change are less sure.", "In HSE06, DD-r²SCAN and HISS a second electron changes its orbital between the two states, so a real capture probably passes through an excited state.", "In r²SCAN the level lies outside the gap, so one of the two charges would give up its carrier to a band."]}, "run_times": ["HSE06 relaxation and search for lower electronic states in our DFT code, 3 runs (180 atoms): 49 to 71 s each on one H100.", "HSE06 in our DFT code: both charges' relaxations, the points of both curves, and the searches for lower electronic states (180 atoms): 430 s on one H100.", "HSE06 relaxation of the perfect supercell, and band edges in the primitive cell, in our DFT code (180 atoms): 23 s on one H200.", "HSE06 electron–phonon couplings with the band edges in our DFT code (180 atoms): 378 s on one H100.", "DD-r²SCAN in our DFT code: both charges' relaxations, the points of both curves, and the searches for lower electronic states (180 atoms): 544 s on one H100.", "DD-r²SCAN relaxation of the perfect supercell, and band edges in the primitive cell, in our DFT code (180 atoms): 21 s on one H200.", "HISS in our DFT code: both charges' relaxations, the points of both curves, and the searches for lower electronic states (180 atoms): 511 s on one H100.", "HISS relaxation of the perfect supercell, and band edges in the primitive cell, in our DFT code (180 atoms): 57 s on one H200.", "r²SCAN in our DFT code: both charges' relaxations, the points of both curves, and the searches for lower electronic states (180 atoms): 1,531 s on 32 vCPUs (AMD EPYC 9755).", "r²SCAN relaxation of the perfect supercell, and band edges in the primitive cell, in our DFT code (180 atoms): 29 s on 32 vCPUs (AMD EPYC)."]}